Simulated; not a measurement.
{"formula": "Ag2SnGeS4", "space_group": "Pmn2_1", "property": "band gap's change with temperature", "method": {"name": "the non-adiabatic theory of Allen, Heine and Cardona, with r²SCAN's electrons and harmonic phonons from displaced atoms in a supercell, and a learned potential's thermal expansion", "program": "VASP 6.6.1, with our DFT code for the Born charges, the electronic permittivity and the expansion's effect on the gap; UPET 0.3.1 for the learned potentials; phonopy 4.13.0 to test the phonons; and our own scripts for the force constants, the longest polar waves, Fröhlich's estimate and the expansion", "known_error": "In our tests on tetrahedral group IV, III–V and II–VI semiconductors, 12 slopes near 300 K were typically 12% off measurement, mostly too gentle, and 15 zero-point shifts 40% off (most against the values in Miglio et al., arXiv:2011.12765), mostly too large in size, but other crystals may err far more: in LiH the method missed nearly all of the gap's measured fall from 0 to 300 K."}, "notes": ["Each shift, and each change of the cell, is from the static crystal, whose atoms are at rest. A band edge's shift is positive upward in energy. The edges' wave vectors are the ground state's, and a real or warm crystal may order its valleys otherwise. Excitons, spin–orbit coupling and the phonons' anharmonicity are left out.", "The thermal expansion is by the quasi-harmonic approximation to first order, in the learned potential PET-OMAD, on a structure that the potential relaxed and DFT didn't. Its strains are put on the cell that is given, and DFT gives their effect on the gap.", "Such potentials' expansions are typically 10 to 20% off measurement, and sometimes far more, and they often err on which axis expands more.", "The phonons were calculated in one supercell, of 64 atoms and with one wave vector for its electrons, and interpolated to a mesh of 8×12×12, with a correction for longer polar waves.", "A broadening of the levels by 20 meV leaves the polar phonons' part of the slope unsure by about 20%, and usually too steep.", "The interpolation has the atoms' dipoles but not their quadrupoles, which overstates the piezoelectric coupling to sound, and can steepen the gap's fall by a few hundredths of a meV/K.", "Fröhlich's binding, αħω, is what the field of the polar phonons alone would give a carrier at its band edge, and is only for comparison. Its mass is the square of the mean of √m over directions and over the edge's bands, a polar phonon's energy from the edge.", "A band edge's k is in the reciprocal vectors of the cell that is given.", "The gap at 300 K is the ground state's gap without spin–orbit coupling plus the shift, so it has that gap's error.", "The remaining notes are on the crystal's structure and ground state.", "r²SCAN puts Cu's and Ag's filled d levels too high, so such a compound's gap is typically 0.6 to 1.1 eV too narrow, and can close."], "caution": "Some of these results are doubtful; see the notes after them.", "values": {"slope_at_300_K_meV_per_K": -0.94, "zero_point_shift_meV": -135, "shift_at_300_K_meV": -350, "change_from_0_to_300_K_meV": -215, "band_gap_at_300_K_in_r²SCAN_eV": 1.42, "by_vibrations_at_a_fixed_lattice": {"slope_at_300_K_meV_per_K": -0.88, "zero_point_shift_meV": -133, "shift_at_300_K_meV": -330}, "by_thermal_expansion": {"slope_at_300_K_meV_per_K": -0.06, "zero_point_shift_meV": -2, "shift_at_300_K_meV": -20}, "valence_edge_at_a_fixed_lattice": {"at": "the zone-boundary point k = (0.5, 0.5, 0.5)", "slope_at_300_K_meV_per_K": 0.33, "zero_point_shift_meV": 54, "shift_at_300_K_meV": 131}, "conduction_edge_at_a_fixed_lattice": {"at": "a point near k = (0, 0.5, 0.37)", "slope_at_300_K_meV_per_K": -0.55, "zero_point_shift_meV": -79, "shift_at_300_K_meV": -200}, "frohlich_coupling": {"hole": 1.1, "electron": 1.1}, "frohlich_binding_meV": {"hole": 30, "electron": 30}, "frohlich_mass_m_e": {"hole": 0.71, "electron": 0.72}, "mean_electronic_permittivity": 7.9, "mean_static_permittivity": 14.9, "mean_polar_phonon_meV": 28, "mean_phonon_meV": 21, "rms_displacement_along_one_axis_pm": {"S": {"0 K": 5.6, "300 K": 12.5}, "Ge": {"0 K": 4.3, "300 K": 10.8}, "Ag": {"0 K": 5.6, "300 K": 17.5}, "Sn": {"0 K": 4.6, "300 K": 13.3}}, "volume_change_in_a_learned_potential_percent": {"0 K": 0.55, "300 K": 1.31}, "axes_change_at_300_K_in_a_learned_potential_percent": {"a": 0.13, "b": 0.83, "c": 0.35}}, "structure": {"cell": {"a": 9.177, "b": 6.549, "c": 6.229}, "sites": [["Ag", "4b", 0.2464, 0.2007, 0], ["Sn", "2a", 0, 0.7357, 0.0324], ["Ge", "2a", 0, 0.3385, 0.4964], ["S", "2a", 0, 0.347, 0.1324], ["S", "2a", 0, 0.663, 0.6123], ["S", "4b", 0.2037, 0.1863, 0.5945]], "relaxed_in": "r²SCAN", "starting_structure": "a calculated one from the Alexandria database"}, "ground_state": {"method": "r²SCAN", "program": "our DFT code", "energy_above_hull_meV_per_atom": 11, "band_gap_eV": 1.77, "band_gap_with_spin_orbit_eV": 1.75, "magnetic_order": "none"}, "notes_on_the_results": {"notes": ["A second learned potential, PET-MAD, gives its own expansion, likewise of a structure that it relaxed, which moves the gap by +3 meV at 0 K and +6 meV at 300 K, with a slope of +0.017 meV/K.", "Halving that mesh moves the shifts at 0 and 300 K by 21 and 10 meV, and the slope by 0.04 meV/K.", "Another valley lies close to the valence edge, and may shift differently.", "In VASP's runs for the vibrations, the gap between the wave vectors of the ground state's edges is 1.75 eV before any shift.", "The real gap of some compounds of Ag or divalent Sn widens with warming. If this is such a crystal, even the slope's sign may be wrong. After our tests, and with our DFT code, this method gave PbTe +0.03 meV/K in all and −0.08 at a fixed lattice, against a measured +0.3 to +0.5 (quoted in arXiv:1809.02643)."]}, "run_times": {"this_property": ["Our DFT code, r²SCAN single point, 8 runs (16 atoms): from 20 s (36 k-points) to 52 s (96 k-points) on 4 vCPUs (Intel Xeon), summing to 5.7 min.", "Our DFT code, r²SCAN DFPT permittivity and Born charges with their ground state (16 atoms, 36 k-points, 567-point k-mesh for the density and further k-points of its own for the field's response): 4.0 min on 16 vCPUs (AMD EPYC).", "The learned potential PET-OMAD, relaxation, and quasi-harmonic phonons in supercells (16-atom unit cell): 2.5 min on 4 vCPUs (AMD EPYC).", "Our DFT code, r²SCAN single point with band energies, 7 runs (16 atoms, 24 k-points, bands at 50 k-points): 8 to 11 s each on 16 vCPUs, summing to 70 s.", "Our DFT code, r²SCAN single point with band energies, 6 runs (16 atoms, 24 k-points): from 10 s (bands at 1 k-point) to 27 s (bands at 14 k-points) on 4 vCPUs, summing to 1.8 min.", "The learned potential PET-MAD, relaxation, and quasi-harmonic phonons in supercells (16-atom unit cell): 5.4 min on 4 vCPUs (AMD EPYC)."]}}